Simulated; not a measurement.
{"formula": "Li2PoBr6", "space_group": "P-31m", "property": "relaxed structure and formation energy", "method": {"name": "r²SCAN+rVV10", "program": "our DFT code", "known_error": "On layered crystals in our tests, it missed measured formation enthalpies by 0.08 eV per atom and volumes by 1.9% on average."}, "notes": ["A learned potential took the relaxation's first steps, and DFT finished it. No distortion of lower symmetry was looked for, except any that an order of spins or orbitals brings, so the crystal may be unstable against one.", "The values with spin–orbit coupling rest on a further run, with no atom moved. All the others leave it out. In our tests on six compounds, our DFT code and VASP differed by 0.01 eV per atom on average in the coupling's effect on the formation energy.", "The hull is built from a list of measured and predicted phases of these elements, in the same method. Most of those were relaxed by a learned potential and then loosely by DFT, which in a few left the potential's cell as it was.", "Without spin–orbit coupling, which lowers free atoms of Tl, Pb, Bi and Po, the cohesive energy is too high.", "The density takes Po's mass number as 209.", "Nearly all the compounds of Po from which the hull is built are copies of like elements' compounds, so a missing competing phase is likelier than usual.", "Polonium has no stable isotope, so this crystal is radioactive.", "Without spin–orbit coupling, the gap in r²SCAN+rVV10 of a compound of Pb, Bi or Po can be far wider than the real one, as it is in PbTe and Bi₂Te₃.", "With spin–orbit coupling a gap in r²SCAN+rVV10 is usually too narrow, so it needn't be nearer the real one than the gap without."], "values": {"formation_energy_eV_per_atom": -1.084, "energy_above_hull_meV_per_atom": 0, "cohesive_energy_eV_per_atom": 2.7, "band_gap_eV": 3.06, "gap_is_direct": true, "least_direct_gap_eV": 3.06, "density_g_per_cm3": 4.63, "volume_Å3_per_atom": 27.96, "magnetic_order": "none", "formation_energy_with_spin_orbit_eV_per_atom": -1.032, "band_gap_with_spin_orbit_eV": 1.81, "least_direct_gap_with_spin_orbit_eV": 1.81, "dimensions_of_bonding": 2, "is_polar": false, "nearest_neighbours_Å": {"Li–Br": 2.73, "Po–Br": 2.78}, "neighbours": {"Li": "6 Br at 2.73 Å [LiBr₆ octahedron]", "Po": "6 Br at 2.78 Å [PoBr₆ octahedron]", "Br": "2 Li at 2.73 Å and 1 Po at 2.78 Å"}, "shortest_distances_of_other_pairs_Å": {"Li–Li": 3.92, "Li–Po": 3.92}, "lowest_mixture_of_other_formulas": [{"formula": "PoBr4", "space_group": "Pnnm", "share_of_atoms": 0.556, "formation_energy_eV_per_atom": -0.515, "structure_is_by_analogy": true}, {"formula": "LiBr", "space_group": "Fm-3m", "share_of_atoms": 0.444, "formation_energy_eV_per_atom": -1.736, "structure_is_from": "the Materials Project"}], "energy_above_that_mixture_meV_per_atom": -27}, "structure": {"cell": {"a": 6.79, "c": 6.302}, "sites": [["Li", "2c", "1/3", "2/3", 0], ["Po", "1a", 0, 0, 0], ["Br", "6k", 0.3385, 0, 0.2473]], "relaxed_in": "r²SCAN+rVV10", "before_relaxation": {"source": "a calculated one, made by putting other elements into a structure from the Materials Project or the Crystallography Open Database, with its cell estimated from like compounds, by learned potentials and a fit to DFT's volumes", "space_group": "P-31m", "cell": {"a": 6.9, "c": 6.679}, "sites": [["Li", "2c", "1/3", "2/3", 0], ["Po", "1a", 0, 0, 0], ["Br", "6k", 0.3366, 0, 0.2305]]}}, "notes_on_the_results": {"notes": ["Through its 6 Br, Li shares edges with 3 Li and 3 Po. Through its 6 Br, Po shares edges with 6 Li.", "The strongest bonds, judged by their lengths, form layers, and the shortest contact between those is Br–Br at 3.87 Å.", "The formation energy is relative to bcc Li, simple cubic Po and solid Br₂.", "Another structure of this formula, one built by analogy with a form of Li₂UBr₆, in space group P-31c, lies 1 meV per atom below the crystal, which counts as a tie, and has nearly the same volume.", "The relaxed crystal is itself among the listed phases, one built by analogy with a form of Li₂UBr₆.", "No moments survive from a start with parallel spins.", "The band gap is direct, at A. The valence bands are as high at a point near k = (0.07, 0.06, 0.49), to within 0.01 eV. Here k is in the reciprocal axes of the conventional cell."]}, "run_times": {"relaxation_and_ground_state": ["Our DFT code, r²SCAN+rVV10 single point, 2 runs (9 atoms): 7 s (36 k-points) and 21 s (4×4×4 k-mesh, spin-polarised) on 4 vCPUs (AMD EPYC).", "Our DFT code, r²SCAN+rVV10 relaxation (9 atoms, 4×4×4 k-mesh, 13 steps): 88 s on 4 vCPUs (AMD EPYC).", "Our DFT code, r²SCAN+rVV10 relaxation (9 atoms, 150 k-points, 2 steps): 16 s on 16 vCPUs (AMD EPYC).", "Our DFT code, r²SCAN+rVV10 single point with band energies, 4 runs (9 atoms, 4×4×4 k-mesh): from 10 s (bands at 32 k-points) to 16 s (bands at 21 k-points) on 4 vCPUs (AMD EPYC), summing to 49 s.", "Our DFT code, r²SCAN+rVV10+SOC single point with band energies, 2 runs (9 atoms, 36 k-points): 16 s (bands at 9 k-points) and 78 s (with a search for the band edges over many further k-points) on 16 vCPUs (AMD EPYC).", "Together these used 40 vCPU-minutes."]}}